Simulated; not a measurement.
{"formula": "ScV2O6", "space_group": "Cm", "property": "refractive index and optical absorption", "method": {"name": "r²SCAN+U by independent particles, moved to HSE06's gap, without excitons, local fields, phonons or spin–orbit coupling", "program": "dft", "known_error": "We have no test on magnets, and in our tests on 54 other crystals with direct gaps over 1.2 eV, it missed the refractive index measured below the gap by 3% on average."}, "notes": ["HSE06 can hold up moments and open a false gap in a compound that is really a metal, as many with one d electron or a mixed valence are.", "The onsets share the error of HSE06's gap. In our tests on seven magnetic oxides of Ti or V, HSE06's gap was 0.9 to 2.2 eV wider than the measured one.", "Coordinates of k are in the reciprocal axes of the conventional cell.", "The remaining notes are on the crystal's structure and ground state.", "r²SCAN+U can choose the wrong magnetic order, or give one to a crystal that really has none.", "A U can give moments to a compound with one d electron that really has none, as it does the metal SrVO₃, and VO₂, whose ions really pair."], "caution": "Some of these results are doubtful; see the notes after them.", "values": {"refractive_index_at_long_wavelengths": 2.11, "electronic_permittivity": 4.46, "refractive_index_at_589_nm": 2.3, "refractive_index_at_589_nm_by_polarisation": {"along b": 2.25, "at 6° from c": 2.28, "nearly perpendicular to the bc plane": 2.37}, "birefringence_at_long_wavelengths": 0.062, "birefringence_at_589_nm": 0.118, "abbe_number": null, "onset_of_direct_absorption_at_1_per_μm_eV": 2.05, "onset_above_band_gap_eV": 0.07, "onset_of_direct_absorption_at_10_per_μm_eV": 2.49, "direct_absorption_at_589_nm_per_μm": 6.6, "efficiency_of_an_ideal_solar_cell_0.5_μm_thick_by_direct_absorption_percent": 19.4}, "structure": {"cell": {"a": 10.081, "b": 3.49, "c": 6.942, "beta": 100.02}, "sites": [["Sc", "2a", 0, 0, 0], ["V", "2a", 0.2388, 0, 0.6653], ["V", "2a", 0.7427, 0, 0.3027], ["O", "2a", 0.0961, 0, 0.7479], ["O", "2a", 0.196, 0, 0.3746], ["O", "2a", 0.3691, 0, 0.8595], ["O", "2a", 0.6008, 0, 0.0916], ["O", "2a", 0.7717, 0, 0.5945], ["O", "2a", 0.8867, 0, 0.2185]], "relaxed_in": "r²SCAN+U (U = 1 eV on V)", "starting_structure": "a calculated one from the Alexandria database"}, "ground_state": {"method": "r²SCAN+U", "program": "dft", "energy_above_hull_meV_per_atom": 54, "magnetic_order": "ferromagnetic", "kind_of_order_is_decided_in_this_method": false}, "notes_on_the_results": {"notes": ["Every transition is moved up by 1.35 eV, which makes the least direct gap 2.05 eV, as in HSE06. The band gap in HSE06 is 1.99 eV, and without phonons nothing is absorbed between the two.", "The transition across r²SCAN+U's least direct gap, at a point near k = (0, 0.51, 0), is weak: its Kane energy 2|p|²/m is 0.03 eV, as a mean over polarisations. No transition at that point up to 3.0 eV higher has a mean Kane energy of 1 eV.", "The polarisations' onsets lie close together: their spread, from where one reaches 1 per μm to where all do, is 0.02 eV.", "Up to 9 eV, the mean ε₂, smoothed, has 5 peaks, of which the lowest in energy and the most prominent are 1.2 at 2.5 eV, 2.5 at 4.9 eV, 5.0 at 5.9 eV and 6.0 at 7.3 eV.", "Light of 589 nm lies above the direct gap, so the index there is the real part of a complex one, which we haven't tested and which can change fast with the wavelength. The mean index doesn't rise from 656 nm to 486, where it is 2.26 and 2.08, so it has no Abbe number.", "Sunlight (AM1.5G) offers 14.9 mA/cm² above the band gap of 1.99 eV, of which a film 500 nm thick on a mirror, with no reflection at its front, absorbs 12.5. With only the radiative loss of a perfect absorber with that gap, a film's efficiency would be 19.4%. That is as uncertain as the absorption near the edge.", "The shift exceeds the gap that it corrects, so the strength of the absorption near the edge is uncertain. Where that absorption is strong, the index is uncertain too, even at long wavelengths. In a magnet one shift for all transitions is crude, and those within an ion's own shell, which colour many such crystals, are missing.", "The remaining notes are on the crystal's structure and ground state.", "The magnetic order is undecided, since the lowest states are too close to rank with confidence."]}, "run_times": {"this_property": ["HSE06 single point with band energies (9 atoms, 60 k-points, bands at 3 k-points, spin-polarised): 2.2 min on 16 vCPUs (AMD EPYC).", "r²SCAN+U single point with independent-particle optics, 2 runs (9 atoms, 384 k-points, spin-polarised): 21 s (1 k-point for the optics, 28 empty bands) and 2.0 min (42 empty bands) on 16 vCPUs (AMD EPYC).", "Together these used 73 vCPU-minutes."]}}